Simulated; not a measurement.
{"formula": "ZrO2", "space_group": "P2_1/c", "property": "point defect", "of": {"defect": "Hf on Zr's site"}, "method": {"name": "r²SCAN supercell at one k-point, searched from several starting structures in PBEsol, relaxed in VASP, given its energies by single points in our DFT code, corrected for its size, and set against HSE06's band edges, with VASP's changes of energy in a larger supercell of 144 atoms", "program": "VASP 6.6.1 for the supercells' structures, with our DFT code for their energies, our DFT code for the band edges and the permittivity, and pydefect 0.10.1 for the correction", "known_error": "This sort of defect wasn't checked systematically, but donors' levels deeper than 0.1 eV were 0.4 eV from measured ones on average, and anion vacancies' 0.6 eV; formation energies were 0.5 eV off for Schottky and Frenkel pairs, nearly all in halides, and a like calculation of neutral oxygen vacancies was 0.8 eV off; those tests had no larger supercell. All those tests but the oxygen vacancies' had VASP's energies for the supercells, and not our DFT code's. The cells weren't relaxed again in our DFT code, which would usually change the energies only slightly."}, "notes": ["Charges from +2 to −2 were calculated, in a supercell of 72 atoms whose images lie 9.6 Å apart. There, at one mean-value k-point, away from Γ, VASP relaxed 45 defect structures with PBEsol, and then, with r²SCAN, the best at each charge that the defect held. A relaxation stops, often at its first step in the second functional, once it is predicted to gain under 4 meV more in the first or 8 meV in the second, and that gain is counted. One that runs out of steps may have up to 50 meV left. The size correction (after Kumagai and Oba) uses a static permittivity of 17 to 23 by axis.", "Where Hf has a partly filled d or f shell, its levels are less sure, since r²SCAN misplaces such a shell.", "O₂ is taken as no richer than at 1000 K and 1 bar, and all else is at 0 K.", "The remaining notes are on the crystal's structure and ground state.", "The gap in r²SCAN is typically 20 to 30% too narrow, by our tests."], "caution": "Some of these results are doubtful; see the notes after them.", "structure": {"cell": {"a": 5.154, "b": 5.225, "c": 5.332, "beta": 99.41}, "sites": [["Zr", "4e", 0.2239, 0.0422, 0.2903], ["O", "4e", 0.0503, 0.7427, 0.5222], ["O", "4e", 0.4313, 0.1674, 0.6551]], "relaxed_in": "r²SCAN", "starting_structure": "a measured one from the Crystallography Open Database"}, "values": {"host_band_gap_eV": 5.21, "stable_charges": [0], "further_charges_may_be_stable": true, "transition_levels": [], "formation_energy_with_fermi_level_at_valence_band_top_eV": {"0": 0.01}, "formation_energy_with_fermi_level_in_mid_gap_eV": 0.01, "growth_for_these_energies": {"favours_the_defect": "most", "chemical_potentials_from_elements_at_0_K_eV": {"Hf": -0.57, "Zr": -0.4}, "in_equilibrium_with": ["solid HfO₂ from the Materials Project"]}}, "ground_state": {"method": "r²SCAN", "program": "our DFT code", "energy_above_hull_meV_per_atom": 0, "magnetic_order": "none"}, "notes_on_the_results": {"notes": ["Aligned by the mean electrostatic potential, HSE06's valence-band top lies 0.70 eV below r²SCAN's, and its conduction-band bottom 0.36 eV above r²SCAN's, whose gap is 4.15 eV with the supercell's settings. Unless it is said below, a deep level stays put while those edges move, so its depth changes by that edge's shift.", "The formation energies and levels are from single points in our DFT code with r²SCAN, at the same k-point, on the structures that VASP relaxed: the perfect cell's and the defect's at charges of +2 and 0, and also as the trapped hole distorts it. The elements' energies are our DFT code's too, as the chemical potentials are. The structures, the spins, the orbitals that decide which states count, the changes in the larger supercell and the relaxation that follows a capture are VASP's. So are r²SCAN's own gap and band edges above.", "With r²SCAN, VASP also relaxed the states that are stable or nearly so in a larger supercell, of 144 atoms whose images lie 12.5 Å apart, and corrected them likewise. That changed their energies by +0.10 eV at +2, +0.01 eV at +1 with the hole trapped, +0.02 eV at +1 with the hole trapped in another way and 0.00 eV at 0. The results include those changes, while the structures, the relaxation that follows a capture and any other state's energy are the first cell's. Counting from the valence-band top, the first cell alone gave (+2/0) at 0.57 eV. Not all of that is settled.", "At a charge of 0, it has 7 O at 2.04 to 2.25 Å, where Zr had 7 O at 2.05 to 2.27 Å. At a charge of +2, it has 7 O at 2.04 to 2.29 Å, where Zr had 7 O at 2.05 to 2.27 Å, and one O atom has moved 0.9 Å off its site.", "The following capture's numbers are only for information, and aren't settled, since the energy of one of its two charges isn't. At a charge of +1 the defect can capture an electron from the conduction-band bottom, which frees 4.81 eV. The atoms then move, by 2.3 amu^½ Å in mass-weighted distance, and give 0.95 eV to phonons, so the emission peaks at 3.86 eV. Of that relaxation, 0.31 eV is the correction for the cell's size, mostly for the ions' polarisation beyond it. The motion and its forces are only those within the cell. By the forces that set off that motion, the phonons' mean energy is 52 meV, and so the Huang–Rhys factor is 18. That makes the band 0.52 eV wide at half its height in the cold, and 0.60 eV at 300 K. The two states' parabolas cross 3.9 eV up, which is the classical barrier to capture without light. Any error in HSE06's gap passes into these energies. This capture is at the level (+1/0), 0.40 eV above the valence-band top and 4.81 eV below the conduction-band bottom. That isn't among the levels above, since the state at a charge of +1 misses being stable by 0.12 eV where it comes nearest. In that state the hole traps itself. 61% of its orbital is on one O, with 16% in all on two more O nearby. The first O's bond to Hf, of 2.04 Å, lengthens by 0.10 Å, and its 2 bonds to Zr, of 2.07 to 2.16 Å, lengthen by between 0.09 and 0.12 Å.", "At a charge of +2, but for the move of the valence-band top to HSE06's, holes are bound hardly more deeply than in the perfect crystal, if at all, and may lie on the host. So that charge isn't counted. The charge +1 misses being stable by 0.12 eV. But its hole is taken to move with the valence-band top from r²SCAN to HSE06, which adds 0.70 eV, while those at +2 aren't, in much the same structure. So it may be stable, and its energy and levels aren't settled. Whether a charge more positive than 0 is stable isn't known, since that turns on an energy that this method can't give.", "These numbers aren't settled, and are only for information. With the Fermi level at the valence-band top, the formation energy came out at −1.03 eV at a charge of +2 and −0.39 eV at +1. A localised carrier's energy is from an orbital of the distorted cell without it, and moves with its band edge from r²SCAN to HSE06. Counted from the valence-band top, the runs put the level (+2/0) at 0.52 eV.", "An electron that might trap itself beside it wasn't sought. This Hf has no valence electron left to give once the defect's charge is 0, so at +2 the further holes are on the host's atoms, some of which may have formed a new bond. Only the nearest neighbours are listed, so longer bonds may be left out. HSE06 often makes so wide a gap too narrow, by a few tenths of an eV or, in the widest, by over 2 eV, so levels may lie further from one edge or both than is given, and one just inside the true gap may be missed. The edges' error also passes into the formation energies of charged states, and of those with a shallow or localised carrier."]}, "run_times": {"this_property": ["Our DFT code, r²SCAN single point, 5 runs: from 8 s (12 atoms, 72 k-points) to 42 s (72 atoms, 1 k-point, charged cell) on 4 vCPUs, summing to 2.4 min.", "Our DFT code, HSE06 single point with band energies (12 atoms, 40 k-points, bands at 5 k-points): 29 s on 16 vCPUs (AMD EPYC).", "Our DFT code, r²SCAN single point with band energies, 2 runs (12 atoms, 126 k-points): 7 s (bands at 4 k-points) and 22 s (bands at 16 k-points) on 4 vCPUs.", "Our DFT code, r²SCAN DFPT Γ-point phonons, permittivity and Born charges with their ground state (12 atoms, 72 k-points, further k-points of its own for the field's response): 28 s on 16 vCPUs (Intel Xeon).", "pydefect, finite-size charge corrections, 54 runs: 2 to 4 s each on 4 vCPUs, summing to 2.1 min.", "Its runs, timed or not, include those on the perfect crystal, and any on an element, but not those behind its hull of competing phases."]}}